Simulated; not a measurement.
{"formula": "Nb6PdSn", "space_group": "Cmmm", "property": "plasma frequency and Fermi velocity", "method": {"name": "r²SCAN", "program": "The DFT code and BoltzTraP2 26.3.1", "known_error": "In our tests on 28 metals, its plasma frequencies missed the measured ones by 13% in the median and were mostly too high, most of all in the magnets Fe and FeSn, at 1.7 and 2.6 times the measured."}, "notes": ["BoltzTraP2 interpolated the bands from 625 irreducible k-points. The sums over the Fermi surface are at 300 K, without spin–orbit coupling. The plasma frequency is Drude's, unscreened. All electrons are taken to have one mean free path λ, which isn't calculated. Correlations that make electrons heavier are left out."], "values": {"plasma_frequency_eV": 3.91, "rms_fermi_velocity_1e5_m_per_s": 3.38, "resistivity_times_mean_free_path_1e-16_ohm_m2": 11.9, "lowest_plasma_frequency_eV": 3.16, "highest_plasma_frequency_eV": 4.59, "resistivity_times_mean_free_path_along_best_axis_1e-16_ohm_m2": 8.76, "resistivity_times_mean_free_path_along_worst_axis_1e-16_ohm_m2": 17.1}, "structure": {"cell": {"a": 7.162, "b": 8.928, "c": 4.477}, "sites": [["Nb", "4e", 0.25, 0.25, 0], ["Nb", "4h", 0.2345, 0, 0.5], ["Nb", "4j", 0, 0.2566, 0.5], ["Pd", "2a", 0, 0, 0], ["Sn", "2b", 0.5, 0, 0]], "relaxed_in": "r²SCAN", "starting_structure": "a calculated one from the Alexandria database"}, "ground_state": {"method": "r²SCAN", "program": "dft", "energy_above_hull_meV_per_atom": 69, "magnetic_order": "none"}, "notes_on_the_results": {"notes": ["The plasma frequency is 4.59 eV along a, 3.84 along b and 3.16 along c, with a root mean square of 3.91. On their own k-mesh, these sums have 0.91 states per eV and atom at the Fermi level.", "The resistivity times λ is 8.76 × 10⁻¹⁶ Ω m² along a, 12.8 along b and 17.1 along c, with a harmonic mean of 11.9."]}, "run_times": {"this_property": ["r²SCAN single point with band energies (8 atoms, 336 k-points, bands at 97 k-points): 19 s on 4 vCPUs (AMD EPYC).", "r²SCAN single point with band energies, 4 runs (8 atoms, 336 k-points): from 9 s (bands at 250 k-points) to 13 s (bands at 625 k-points) on 16 vCPUs (AMD EPYC), summing to 47 s.", "BoltzTraP2, band interpolation and Boltzmann transport, 3 runs (8 atoms, 9 bands): from 4 s (97 irreducible k-points) to 7 s (625 irreducible k-points) on 4 vCPUs (AMD EPYC), summing to 16 s.", "Together these used 15 vCPU-minutes."]}}